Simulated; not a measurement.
{"formula": "C7H14CdN2O11P2", "space_group": "P-1", "property": "relaxed structure and formation energy", "method": {"name": "r²SCAN+rVV10", "program": "dft", "known_error": "On molecular and organic crystals with hydrogen in our tests, none with a Hubbard U, it put 14 formation energies 0.1 eV per atom below their measured enthalpies, and made volumes 5% too small, on average. Its competing phases and elements may have used any of our builds. Put on one zero, their energies agreed within 0.13 meV per atom in nine of ten, but about one magnetic run in fifty ended in another state."}, "notes": ["The hull is built from a list of measured and predicted phases of these elements, in the same method. Most of those were relaxed by a learned potential and then loosely by DFT, which in a few left the potential's cell as it was.", "The formation energy leaves out zero-point energy, which matters with so much hydrogen, and in our tests those of compounds rich in N–H bonds lay 0.06 to 0.19 eV per atom below their measured enthalpies.", "An organic compound can lie far above the hull and still keep, since its bonds change only over high barriers.", "The groups are judged by their atoms' distances, and leave out bonds to metals.", "A label such as N1 counts that element's sites, in the structure's order.", "The formation energy is relative to N₂ molecules, H₂ molecules, hcp Cd, graphite, black P (measured enthalpies usually start from red P or else from white P, which lies higher) and O₂ molecules.", "Our list of phases has no other structure of this formula, so none was compared.", "The gap in r²SCAN+rVV10 is typically 20 to 30% too narrow, by our tests."], "values": {"formation_energy_eV_per_atom": -0.93, "energy_above_hull_meV_per_atom": 146, "cohesive_energy_eV_per_atom": 4.61, "band_gap_eV": 2.91, "gap_is_direct": false, "least_direct_gap_eV": 2.92, "density_g_per_cm3": 2.37, "volume_Å3_per_atom": 9.01, "magnetic_order": "none", "covalent_groups_of_non_metals_per_formula_unit": {"C7H8N2O8P2": 1, "H2O": 3}, "dimensions_of_bonding": 1, "is_polar": false, "nearest_neighbours_Å": {"H–O": 0.97, "N–H": 1.03, "H–C": 1.08, "C–O": 1.26, "N–C": 1.33, "C–C": 1.37, "P–O": 1.51, "Cd–O": 2.25}, "neighbours": {"N1 and N2": "1 H at 1.03 to 1.05 Å and 2 C at 1.33 to 1.45 Å (C–N–C 123 to 129°)", "H1, H7, H10 and H13": "1 C at 1.08 to 1.09 Å", "H2 and H4": "1 N at 1.03 to 1.05 Å, facing 1 O at 1.65 to 1.73 Å (N–H···O 141 to 170°)", "H3 and H12": "1 O at 1.03 to 1.05 Å, facing 1 O at 1.43 to 1.48 Å (O–H···O 174 to 179°)", "H5, H6, H11 and H14": "1 O at 0.98 Å, facing 1 O at 1.79 to 1.90 Å (O–H···O 148 to 170°)", "H8": "1 O at 0.98 Å, facing 1 O at 1.68 Å (O–H···O 162°)", "H9": "1 O at 0.97 Å, facing 1 O at 2.03 Å (O–H···O 157°)", "Cd": "7 O at 2.25 to 2.45 Å", "C1": "1 H at 1.09 Å, 1 N at 1.45 Å and 2 P at 1.84 Å", "C2": "2 O at 1.26 and 1.27 Å (122° apart) and 1 C at 1.50 Å", "C3": "2 N at 1.33 and 1.36 Å and 1 C at 1.43 Å", "C4": "3 C (1 at 1.38, 1 at 1.43 and 1 at 1.50 Å)", "C5 and C7": "1 H at 1.08 Å and 2 C at 1.37 to 1.40 Å (C–C–C 118 to 122°)", "C6": "1 H at 1.08 Å, 1 N at 1.35 Å and 1 C at 1.37 Å (N–C–C 121°)", "P1 and P2": "3 O at 1.51 to 1.58 Å and 1 C at 1.84 Å", "O1": "1 P at 1.51 Å and 2 Cd at 2.31 and 2.34 Å", "O2 and O3": "1 C at 1.26 to 1.27 Å and 1 Cd at 2.41 to 2.45 Å (C–O–Cd 91 to 93°)", "O4": "1 H at 1.48 Å (bonded to another atom) and 1 P at 1.51 Å", "O5 and O10": "1 H at 1.03 to 1.05 Å and 1 P at 1.57 to 1.58 Å", "O6": "1 P at 1.51 Å", "O7": "1 P at 1.51 Å and 1 Cd at 2.25 Å (P–O–Cd 138°)", "O8 and O11": "2 H at 0.97 to 0.98 Å (104 to 105° apart) and 1 Cd at 2.33 to 2.42 Å", "O9": "2 H at 0.98 Å (105° apart)"}, "shortest_distances_of_other_pairs_Å": {"Cd–Cd": 3.58}, "lowest_mixture_of_other_formulas": [{"formula": "NH4H2PO4", "space_group": "Fdd2", "share_of_atoms": 0.454, "formation_energy_eV_per_atom": -1.296, "structure_is_from": "the Materials Project"}, {"formula": "C", "share_of_atoms": 0.176}, {"formula": "(NH4)2HPO4", "space_group": "P2_1/c", "share_of_atoms": 0.13, "formation_energy_eV_per_atom": -1.097, "structure_is_from": "the Materials Project"}, {"formula": "H2O", "space_group": "R-3", "share_of_atoms": 0.114, "formation_energy_eV_per_atom": -1.067, "structure_is_from": "the Materials Project"}, {"formula": "CdCO3", "space_group": "R-3c", "share_of_atoms": 0.068, "formation_energy_eV_per_atom": -1.547, "structure_is_from": "the Materials Project"}, {"formula": "Cd5(PO4)3(OH)", "space_group": "P6_3", "share_of_atoms": 0.059, "formation_energy_eV_per_atom": -2.005, "structure_is_by_analogy": true}], "energy_above_that_mixture_meV_per_atom": 146}, "structure": {"cell": {"a": 8.048, "b": 9.174, "c": 10.582, "alpha": 69.48, "beta": 70.54, "gamma": 70}, "sites": [["N", "2i", 0.0016, 0.3524, 0.3098], ["N", "2i", 0.2395, 0.6635, 0.4913], ["H", "2i", 0.0824, 0.8572, 0.6515], ["H", "2i", 0.0791, 0.4297, 0.2409], ["H", "2i", 0.1794, 0.487, 0.9393], ["H", "2i", 0.2242, 0.785, 0.4813], ["H", "2i", 0.2705, 0.1632, 0.9201], ["H", "2i", 0.26, 1.0039, 0.7069], ["H", "2i", 0.295, 0.2338, 0.4953], ["H", "2i", 0.3323, 0.947, 0.5714], ["H", "2i", 0.3789, 0.6238, 0.9807], ["H", "2i", 0.4452, 0.6843, 0.3129], ["H", "2i", 0.4564, 0.0482, 0.8722], ["H", "2i", 0.4818, 0.1356, 0.2908], ["H", "2i", 0.4981, 0.4003, 0.3058], ["H", "2i", 0.5229, 0.7215, 0.9293], ["Cd", "2i", 0.1804, 0.8752, 0.0834], ["C", "2i", 0.0197, 0.2061, 0.2769], ["C", "2i", 0.0271, 0.3173, 0.7037], ["C", "2i", 0.127, 0.5797, 0.5952], ["C", "2i", 0.148, 0.4182, 0.5962], ["C", "2i", 0.2818, 0.3561, 0.4931], ["C", "2i", 0.3687, 0.6017, 0.3903], ["C", "2i", 0.3948, 0.4474, 0.388], ["P", "2i", 0.0146, 0.7368, 0.8996], ["P", "2i", 0.2427, 0.0657, 0.2947], ["O", "2i", 0.0407, 0.8798, 0.9234], ["O", "2i", 0.0481, 0.1778, 0.6968], ["O", "2i", 0.0951, 0.6245, 0.202], ["O", "2i", 0.1473, 0.3244, 0.0018], ["O", "2i", 0.1984, 0.6012, 0.8971], ["O", "2i", 0.2336, 0.9727, 0.445], ["O", "2i", 0.306, 0.9612, 0.1957], ["O", "2i", 0.3249, 0.0637, 0.8903], ["O", "2i", 0.3535, 0.923, 0.6638], ["O", "2i", 0.3686, 0.1837, 0.2474], ["O", "2i", 0.4354, 0.6787, 0.0123]], "relaxed_in": "r²SCAN+rVV10", "before_relaxation": {"source": "a measured one from the Crystallography Open Database", "space_group": "P-1", "cell": {"a": 8.141, "b": 9.182, "c": 10.733, "alpha": 70.83, "beta": 71.32, "gamma": 71.94}, "sites": [["N", "2i", 0.0094, 0.35, 0.3092], ["N", "2i", 0.2281, 0.6682, 0.4973], ["H", "2i", 0.0716, 0.8457, 0.663], ["H", "2i", 0.0934, 0.3991, 0.2645], ["H", "2i", 0.1632, 0.5192, 0.9323], ["H", "2i", 0.2158, 0.7653, 0.4955], ["H", "2i", 0.2605, 0.1183, 0.847], ["H", "2i", 0.2866, 0.9958, 0.7016], ["H", "2i", 0.29, 0.2575, 0.4995], ["H", "2i", 0.3359, 0.9566, 0.5795], ["H", "2i", 0.375, 0.6757, 0.9632], ["H", "2i", 0.427, 0.6719, 0.3309], ["H", "2i", 0.4425, 0.0484, 0.887], ["H", "2i", 0.453, 0.1371, 0.2835], ["H", "2i", 0.4718, 0.4138, 0.3292], ["H", "2i", 0.4941, 0.7317, 0.9408], ["Cd", "2i", 0.1738, 0.8787, 0.0831], ["C", "2i", 0.025, 0.204, 0.2743], ["C", "2i", 0.0262, 0.3176, 0.7079], ["C", "2i", 0.1182, 0.5838, 0.5987], ["C", "2i", 0.1425, 0.4219, 0.6], ["C", "2i", 0.2736, 0.3624, 0.4994], ["C", "2i", 0.3565, 0.6077, 0.3984], ["C", "2i", 0.3833, 0.4555, 0.3966], ["P", "2i", 0.0085, 0.7372, 0.8986], ["P", "2i", 0.2384, 0.0654, 0.2956], ["O", "2i", 0.035, 0.8787, 0.9262], ["O", "2i", 0.0538, 0.1778, 0.7034], ["O", "2i", 0.0962, 0.6261, 0.202], ["O", "2i", 0.1506, 0.3263, 0.0061], ["O", "2i", 0.1859, 0.6064, 0.8935], ["O", "2i", 0.2244, 0.9782, 0.4427], ["O", "2i", 0.2968, 0.9606, 0.1995], ["O", "2i", 0.3315, 0.061, 0.8969], ["O", "2i", 0.3593, 0.9311, 0.6567], ["O", "2i", 0.3674, 0.1807, 0.2495], ["O", "2i", 0.4274, 0.6892, 0.0141]]}}, "measured": ["The calculation began from the structure of COD 1562786 (Tang et al., Journal of Solid State Chemistry, 2013, doi:10.1016/j.jssc.2012.08.052)."], "notes_on_the_results": {"notes": ["DFT reaches this structure both by itself and after a learned potential has taken the relaxation's first steps. No distortion of lower symmetry was looked for, except any that an order of spins or orbitals brings, so the crystal may be unstable against one.", "Through its 7 O, Cd shares an edge with 1 Cd, and corners with 3 P. Through its 3 O, P1 shares corners with 2 Cd. Through its 3 O, P2 shares a corner with 1 Cd. That count leaves out N and C.", "The strongest bonds, judged by their lengths, form chains and separate H₂O groups, and the shortest contact between those is H–O at 1.43 Å. Between atoms other than H it is O–O at 2.47 Å.", "No moments survive from a start with parallel spins.", "The band gap is indirect, from the zone-boundary point k = (0.5, 0.5, 0.5) to the zone-boundary point k = (0.5, 0.5, 0). The least direct gap lies at the zone-boundary point k = (0.5, 0.5, 0.5). Here k is in the reciprocal axes of the conventional cell."]}, "run_times": {"relaxation_and_ground_state": ["The learned potential PET-MAD, first guess at the structure, which DFT may not use (74 atoms): 76 s on 4 vCPUs (AMD EPYC).", "r²SCAN+rVV10 single point, 2 runs (74 atoms, 18 k-points, spin-polarised): 22 s each on 16 vCPUs (AMD EPYC).", "r²SCAN+rVV10 relaxation, 4 runs (74 atoms): from 14 s (12 k-points, 3 steps) to 60 s (18 k-points, 14 steps) on 16 vCPUs (AMD EPYC), summing to 2.4 min.", "r²SCAN+rVV10 single point with band energies, 2 runs (74 atoms, 18 k-points): 26 s (bands at 38 k-points) and 41 s (bands at 96 k-points) on 16 vCPUs (AMD EPYC).", "Together these used 73 vCPU-minutes."]}}